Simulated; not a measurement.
{"material": "amorphous C₆₁Si₃₉ at 2.719 g/cm³", "family": "covalent amorphous films", "design": {"base": "Si", "second": "C", "second_percent": 61, "third": null, "third_percent": 0, "fourth": null, "fourth_percent": 0, "packing": 101}, "nominal_atomic_percent": {"C": 61.0, "Si": 39.0}, "method": "One cell of this glass, which learned potentials quenched from the melt and DFT then relaxed. One cell's values scatter about the glass's. Springs hindered gas molecules from forming while it was hot, and where there is Si they also hinder any O from bonding to C or H. The density is an input. So fast a quench leaves far more dangling bonds than a real film has, and the composition may really crystallise or unmix. VASP then calculated the cells in r²SCAN+rVV10 at one k-point, without spin. A cell counts as relaxed if no force is over 0.15 eV/Å. A learned potential proposes how the ions follow a strain or a field, and directions in which it slides are pinned. That can leave one cell's modulus a fifth too high. The moduli are Voigt's averages, an upper bound. Neighbours are counted within 0.4 Å of the sum of their covalent radii but not across four-membered rings, and their means are over the atoms other than hydrogen. The mean bond length averages each kind of bond's median, and leaves out bonds to hydrogen. The formation energy is from the elements' crystals and molecules, whose runs had their own cutoff and k-meshes, with no correction. The electrons' responses are plain r²SCAN's. The spectrum is of independent electrons on a finer mesh, with the empty bands raised by HSE06's shift. The index is at 633 nm, from ε∞ in a finite field, with that spectrum's dispersion. A defect's absorption can pull a cell's index below √ε∞.", "check_against_measurements": {"summary": "Against measurements on deposited films, at their measured densities, this method's mean error, and its root-mean-square error in a change, were: Young's modulus 15% high and 31% (9 cases, and 4 with no value); index 31% high and 76% (10 cases, and 7 with no value); dielectric constant κ 4% low and 23% (13 cases, and 1 with no value). Over amorphous materials of all sorts, they were 1% high and 2% for 50 bond lengths, and 1% high and 13% for 53 coordination numbers. The index did no better than predicting no change. No formation energy or thermal conductivity was compared.", "properties": {"Young's modulus": {"bar": "missed, with an error in a change of 31%, against a bar of 22% and 143% for predicting no change", "least_change_taken_as_resolved": "37%"}, "dielectric constant κ": {"bar": "missed, with an error in a change of 23%, against a bar of 15% and 40% for predicting no change", "least_change_taken_as_resolved": "27%"}, "mean bond length": {"bar": "missed, with an error in a change of 2.7% among films, against a bar of 2% and 22% for predicting no change", "least_change_taken_as_resolved": "4%"}, "mean coordination number": {"bar": "missed, with an error in a change of 13% (15% among films), against a bar of 10% and 69% for predicting no change", "least_change_taken_as_resolved": "17%"}}, "failed": {"refractive index": "an error in a change of 76%, against a bar of 3.5% and 18% for predicting no change"}}, "atoms_in_the_cell": {"C": 61, "Si": 39}, "density_g_per_cm3": 2.719, "youngs_modulus_gpa": 270.662, "mean_coordination": 3.76, "mean_bond_length_angstrom": 1.859, "formation_energy_ev_per_atom": 0.368, "pressure_gpa": -5.87, "bulk_modulus_gpa": 144.414, "shear_modulus_gpa": 113.95, "failures": [], "structure_from_the_learned_potential": {"cubic_cell_side_angstrom": 10.374, "positions_angstrom": {"C": [[9.961, 3.267, 2.067], [2.621, 8.958, 3.95], [4.698, 4.183, 3.81], [0.4, 7.145, 2.534], [8.902, 1.251, 0.721], [7.805, 9.898, 5.576], [0.373, 3.356, 6.907], [7.023, 3.649, 1.155], [1.324, 2.649, 4.593], [8.855, 1.043, 3.87], [0.899, 6.073, 1.572], [3.298, 7.764, 4.308], [8.409, 1.372, 7.035], [7.773, 2.394, 7.688], [9.048, 10.344, 4.888], [1.849, 7.202, 8.526], [6.106, 7.663, 6.546], [8.461, 5.488, 6.851], [1.53, 4.109, 4.269], [0.689, 5.078, 5.109], [3.962, 5.575, 6.254], [2.885, 6.509, 3.626], [9.306, 10.37, 10.33], [4.145, 1.577, 10.119], [7.336, 8.923, 9.33], [3.213, 1.574, 7.419], [3.605, 4.251, 8.916], [8.559, 7.44, 4.296], [0.535, 2.402, 5.707], [7.504, 0.343, 6.63], [5.176, 7.702, 1.197], [0.959, 0.36, 2.183], [6.294, 1.994, 7.951], [6.863, 2.252, 4.833], [0.79, 0.054, 7.416], [2.714, 4.07, 1.455], [5.281, 0.63, 5.899], [6.156, 0.551, 7.139], [0.498, 7.748, 5.973], [0.895, 4.861, 6.651], [4.209, 9.036, 8.37], [5.301, 4.693, 6.568], [0.448, 6.808, 8.872], [2.648, 10.23, 4.551], [2.459, 9.771, 10.234], [5.55, 9.454, 2.683], [4.956, 9.18, 1.467], [3.827, 1.475, 2.501], [8.373, 6.552, 0.876], [5.709, 7.189, 2.528], [6.468, 5.851, 9.293], [5.596, 4.272, 1.291], [7.978, 2.121, 3.962], [3.466, 8.901, 6.982], [6.0, 8.275, 3.361], [9.331, 4.344, 9.596], [7.409, 4.872, 3.892], [1.152, 2.097, 9.867], [4.023, 6.875, 0.484], [8.39, 9.628, 9.737], [5.875, 1.224, 4.829]], "Si": [[1.142, 6.731, 4.421], [6.63, 5.945, 7.36], [3.482, 0.351, 8.883], [1.37, 1.796, 7.941], [3.52, 0.195, 6.102], [2.161, 1.222, 3.478], [3.104, 8.069, 9.628], [5.872, 1.571, 9.714], [1.011, 8.962, 2.93], [5.509, 0.861, 3.05], [4.623, 3.134, 7.65], [10.15, 6.044, 10.339], [7.758, 4.902, 10.366], [8.948, 7.12, 2.529], [7.107, 1.7, 1.177], [7.01, 8.291, 4.984], [0.912, 0.29, 0.252], [10.155, 6.373, 7.225], [6.103, 3.946, 4.971], [8.209, 3.593, 2.782], [5.875, 5.386, 2.85], [2.602, 5.474, 7.614], [9.026, 3.855, 7.758], [8.758, 5.633, 4.962], [2.768, 6.058, 1.682], [6.025, 9.102, 7.915], [9.908, 2.846, 0.193], [4.838, 5.269, 10.083], [4.238, 7.501, 5.974], [1.083, 4.278, 2.378], [10.039, 0.855, 6.25], [4.207, 3.328, 2.246], [9.908, 8.732, 4.692], [1.561, 8.725, 7.182], [3.276, 4.977, 4.57], [9.841, 1.369, 2.38], [3.783, 0.228, 1.016], [6.896, 7.395, 10.354], [2.791, 3.062, 10.195]]}}, "structure_relaxed_by_dft": {"cubic_cell_side_angstrom": 10.374, "positions_angstrom": {"C": [[9.949, 3.265, 2.057], [2.613, 8.957, 3.931], [4.696, 4.159, 3.796], [0.414, 7.144, 2.528], [8.896, 1.24, 0.725], [7.824, 9.887, 5.618], [0.378, 3.365, 6.897], [7.01, 3.622, 1.155], [1.337, 2.645, 4.586], [8.843, 1.027, 3.877], [0.897, 6.054, 1.56], [3.275, 7.749, 4.303], [8.419, 1.383, 7.041], [7.77, 2.421, 7.668], [9.074, 10.327, 4.907], [1.83, 7.239, 8.528], [6.104, 7.66, 6.553], [8.457, 5.509, 6.847], [1.561, 4.096, 4.266], [0.803, 5.083, 5.132], [3.961, 5.58, 6.239], [2.911, 6.493, 3.573], [9.324, 10.372, 10.32], [4.15, 1.596, 10.136], [7.329, 8.914, 9.35], [3.223, 1.6, 7.411], [3.605, 4.251, 8.908], [8.545, 7.454, 4.288], [0.532, 2.42, 5.697], [7.514, 0.345, 6.654], [5.155, 7.691, 1.2], [0.954, 0.356, 2.164], [6.302, 2.03, 7.97], [6.867, 2.276, 4.823], [0.832, 0.059, 7.393], [2.701, 4.051, 1.446], [5.267, 0.678, 5.916], [6.149, 0.548, 7.169], [0.49, 7.754, 5.99], [0.922, 4.856, 6.67], [4.221, 9.025, 8.392], [5.296, 4.698, 6.555], [0.427, 6.834, 8.888], [2.63, 10.213, 4.552], [2.477, 9.782, 10.243], [5.523, 9.441, 2.698], [4.971, 9.179, 1.458], [3.815, 1.463, 2.521], [8.379, 6.536, 0.887], [5.683, 7.177, 2.528], [6.465, 5.856, 9.292], [5.574, 4.261, 1.274], [7.989, 2.124, 3.975], [3.478, 8.906, 6.983], [5.957, 8.254, 3.387], [9.325, 4.328, 9.58], [7.393, 4.877, 3.88], [1.149, 2.103, 9.858], [4.015, 6.882, 0.477], [8.399, 9.612, 9.743], [5.866, 1.26, 4.844]], "Si": [[1.186, 6.761, 4.439], [6.633, 5.946, 7.362], [3.507, 0.359, 8.88], [1.387, 1.803, 7.936], [3.517, 0.195, 6.108], [2.137, 1.213, 3.467], [3.095, 8.068, 9.627], [5.884, 1.627, 9.73], [0.989, 8.958, 2.905], [5.511, 0.86, 3.067], [4.613, 3.146, 7.629], [10.144, 6.028, 10.336], [7.755, 4.883, 10.362], [8.959, 7.11, 2.527], [7.108, 1.675, 1.208], [7.003, 8.292, 4.997], [0.922, 0.302, 0.239], [10.164, 6.383, 7.224], [6.096, 3.938, 4.961], [8.203, 3.598, 2.778], [5.853, 5.358, 2.836], [2.605, 5.474, 7.621], [9.035, 3.867, 7.733], [8.717, 5.657, 4.968], [2.765, 6.034, 1.656], [6.023, 9.09, 7.917], [9.901, 2.85, 0.182], [4.83, 5.268, 10.073], [4.237, 7.5, 5.975], [1.08, 4.267, 2.39], [10.046, 0.857, 6.259], [4.198, 3.311, 2.234], [9.916, 8.71, 4.69], [1.575, 8.723, 7.199], [3.279, 4.972, 4.551], [9.844, 1.376, 2.391], [3.792, 0.24, 1.022], [6.904, 7.381, 0.005], [2.784, 3.069, 10.184]]}}, "run_times": ["melt and quenches on learned NEPs in LAMMPS, and an anneal on PET-MAD-S 1.6, 6 runs (100 atoms): 2,882 to 3,192 s each on 4 vCPUs (Intel Xeon).", "r²SCAN+rVV10 relaxation in VASP, 6 runs (100 atoms): 489 to 1,065 s each on 16 vCPUs (AMD EPYC, Intel Xeon).", "r²SCAN response to a field in VASP, 2 runs (100 atoms): 924 to 2,407 s each on 16 vCPUs (AMD EPYC).", "r²SCAN+rVV10 force constants in VASP, 2 runs (100 atoms): 596 to 604 s each on 16 vCPUs (AMD EPYC).", "r²SCAN+rVV10 elastic constants in VASP, 6 runs (100 atoms): 677 to 862 s each on 16 vCPUs (AMD EPYC).", "HSE06 levels in VASP, 4 runs (100 atoms): 81 to 105 s each on 16 vCPUs (AMD EPYC).", "r²SCAN optical spectrum in VASP, 4 runs (100 atoms): 297 to 447 s each on 16 vCPUs (AMD EPYC, Intel Xeon).", "r²SCAN response to a field in VASP, with no result, 2 runs: 43 to 81 s each on 16 vCPUs (AMD EPYC, Intel Xeon)."]}